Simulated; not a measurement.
{"formula": "BaNiSi3", "space_group": "I4mm", "property": "electric field gradients and quadrupole couplings", "method": {"name": "r²SCAN", "program": "our DFT code", "known_error": "In our tests on 74 crystals, 83 quadrupole couplings of various elements lay typically 10% from the measured ones, and within 25% four times in five, though small ones can be far off."}, "notes": ["The gradients are for atoms at rest. Vzz is the tensor's principal value of largest size. A coupling is the size of eQVzz/h, for the isotope's tabulated quadrupole moment Q (Stone, IAEA, INDC(NDS)-0833, 2021). A site's number counts its element's sites in the structure's order.", "The gradient at Ni is less sure than the known error says. In our repeats of gradients over 0.3 × 10²¹ V/m² that passed our other checks, our DFT code's and VASP's sizes differed by over a quarter at 17 of 48 sites of Ni and 12 of 44 of Ir, against 4% of all others."], "caution": "Some of these results are doubtful; see the notes after them.", "structure": {"cell": {"a": 4.283, "c": 10.087}, "sites": [["Ba", "2a", 0, 0, 0], ["Ni", "2a", 0, 0, 0.349], ["Si", "2a", 0, 0, 0.6065], ["Si", "4b", 0, 0.5, 0.2505]], "relaxed_in": "r²SCAN", "starting_structure": "a calculated one from the Alexandria database"}, "values": {"sites": {"Ba": {"Vzz_1e21_V_per_m2": 3.41, "asymmetry": 0.0, "Vzz_axis": "along c (towards a neighbouring Ni)", "isotope": "137Ba", "quadrupole_coupling_size_MHz": 19.5, "highest_NQR_line_MHz": 9.74}, "Ni": {"Vzz_1e21_V_per_m2": -1.08, "asymmetry": 0.0, "isotope": "61Ni", "quadrupole_coupling_size_MHz": 4.22, "highest_NQR_line_MHz": 2.11}, "Si1": {"Vzz_1e21_V_per_m2": -1.97, "asymmetry": 0.0}, "Si2": {"Vzz_1e21_V_per_m2": 4.85, "asymmetry": 0.34}}}, "ground_state": {"method": "r²SCAN", "program": "our DFT code", "energy_above_hull_meV_per_atom": 107, "magnetic_order": "none"}, "notes_on_the_results": {"notes": ["At Ni, Si1 and Si2, a coarser mesh of k-points may change the gradient by up to a quarter, or by 0.04 × 10²¹ V/m² where it is small."]}, "run_times": {"this_property": ["Our DFT code, r²SCAN single point with electric field gradients, 2 runs (5 atoms): 28 s (2,025 k-points) and 50 s (4,608 k-points) on 4 vCPUs (Intel Xeon)."]}}